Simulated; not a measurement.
{"formula": "La2Ni3ZnGe4", "space_group": "P-4m2", "property": "relaxed structure and formation energy", "method": {"name": "r²SCAN", "program": "dft", "known_error": "On alloys and other crystals with few anions or none in our tests, it missed measured formation enthalpies by 0.05 eV per atom and volumes by 1.5% on average. Its competing phases and elements may have used any of our builds. Put on one zero, their energies agreed within 0.13 meV per atom in nine of ten, but about one magnetic run in fifty ended in another state."}, "notes": ["A learned potential took the relaxation's first steps, and DFT finished it. No distortion of lower symmetry was looked for, except any that an order of spins or orbitals brings, so the crystal may be unstable against one.", "The hull is built from a list of measured and predicted phases of these elements, in the same method. Most of those were relaxed by a learned potential and then loosely by DFT, which in a few left the potential's cell as it was.", "In our tests the cohesive energies of 22 transition metals missed by 0.4 eV per atom on average, and a compound carries its elements' errors in proportion.", "The states at the Fermi level are averaged over about 0.1 eV.", "A label such as Ni1 counts that element's sites, in the structure's order.", "Our list of phases has no other structure of this formula, so none was compared."], "structure": {"cell": {"a": 4.207, "c": 9.923}, "sites": [["La", "2g", 0, 0.5, 0.2547], ["Ni", "1a", 0, 0, 0], ["Ni", "2g", 0, 0.5, 0.6175], ["Zn", "1b", 0.5, 0.5, 0], ["Ge", "1c", 0.5, 0.5, 0.5], ["Ge", "1d", 0, 0, 0.5], ["Ge", "2g", 0, 0.5, 0.8615]], "relaxed_in": "r²SCAN", "before_relaxation": {"source": "a calculated one from the Alexandria database", "space_group": "P-4m2", "cell": {"a": 4.243, "c": 9.944}, "sites": [["La", "2g", 0, 0.5, 0.254], ["Ni", "1a", 0, 0, 0], ["Ni", "2g", 0, 0.5, 0.6177], ["Zn", "1b", 0.5, 0.5, 0], ["Ge", "1c", 0.5, 0.5, 0.5], ["Ge", "1d", 0, 0, 0.5], ["Ge", "2g", 0, 0.5, 0.8606]]}}, "values": {"formation_energy_eV_per_atom": -0.691, "energy_above_hull_meV_per_atom": 7, "cohesive_energy_eV_per_atom": 4.57, "band_gap_eV": 0.0, "states_at_fermi_level_per_eV_per_atom": 0.43, "unenhanced_sommerfeld_coefficient_mJ_per_K2_per_mol_of_atoms": 1.02, "density_g_per_cm3": 7.66, "volume_Å3_per_atom": 17.56, "magnetic_order": "none", "dimensions_of_bonding": 3, "is_polar": false, "nearest_neighbours_Å": {"Ni–Ge": 2.4, "Zn–Ge": 2.51, "La–Ge": 3.19}, "neighbours": {"La": "8 Ge (4 at 3.19 and 4 at 3.22 Å), 6 Ni (4 at 3.23 and 2 at 3.29 Å) and 2 Zn at 3.29 Å", "Ni1": "4 Ge at 2.51 Å, 4 Zn at 2.97 Å and 4 La at 3.29 Å", "Ni2": "5 Ge (4 at 2.40 and 1 at 2.42 Å) and 4 La at 3.23 Å", "Zn": "4 Ge at 2.51 Å, 4 Ni at 2.97 Å and 4 La at 3.29 Å", "Ge1 and Ge2": "4 Ni at 2.40 Å, 4 Ge at 2.97 Å and 4 La at 3.22 Å", "Ge3": "3 Ni (1 at 2.42 and 2 at 2.51 Å), 2 Zn at 2.51 Å and 4 La at 3.19 Å"}, "shortest_distances_of_other_pairs_Å": {"Ni–Ni": 3.78}, "lowest_mixture_of_other_formulas": [{"formula": "LaNi2Ge2", "space_group": "I4/mmm", "share_of_atoms": 0.5, "formation_energy_eV_per_atom": -0.701, "structure_is_from": "the Materials Project"}, {"formula": "LaNiZnGe2", "space_group": "P4/nmm", "share_of_atoms": 0.5, "formation_energy_eV_per_atom": -0.695, "structure_is_by_analogy": true}], "energy_above_that_mixture_meV_per_atom": 7}, "notes_on_the_results": {"notes": ["The formation energy is relative to double hcp La, ferromagnetic fcc Ni, hcp Zn and diamond Ge.", "No lower state came from starting with parallel or opposed spins."]}, "run_times": {"relaxation_and_ground_state": ["The learned potential PET-OMat, first guess at the structure, which DFT may not use (10 atoms): 8 s on 4 vCPUs (AMD EPYC).", "r²SCAN single point, 11 runs: from 15 s (10 atoms, 64 k-points, spin-polarised) to 46 s (20 atoms, 98 k-points, spin-polarised, light settings) on 4 vCPUs (AMD EPYC), summing to 5.0 min.", "r²SCAN single point (20 atoms, 108 k-points, spin-polarised, light settings): 26 s on 16 vCPUs (AMD EPYC).", "r²SCAN relaxation (10 atoms, 256 k-points, 5 steps): 15 s on 16 vCPUs (AMD EPYC).", "r²SCAN single point with band energies (10 atoms, 256 k-points, bands at 126 k-points): 13 s on 16 vCPUs (AMD EPYC).", "Together these used 35 vCPU-minutes."]}}